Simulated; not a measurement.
{"formula": "Mg4Se3S", "space_group": "Pmn2_1", "property": "second-order optical susceptibility", "method": {"name": "r²SCAN perturbation theory to third order, for the electrons at low frequency with the ions held, on the structure from r²SCAN+rVV10", "program": "The DFT code for the response for the crystal's structure, with our own scripts for the figures over directions", "known_error": "In our tests on 17 crystals with gaps over 1.5 eV in r²SCAN, a main entry was typically 15% from the one measured with infrared light and at worst 3 times it, in NaNO₂, and small entries were far rougher."}, "notes": ["The response has local fields but no excitons, and keeps r²SCAN's own gap, which is about 3.6 eV on its k-mesh, though a mesh can miss the band edges.", "d is half of χ⁽²⁾, in Voigt's notation with x, y and z along a, b and c. Symmetry, and Kleinman's at low frequency, gives the entries that aren't listed, and all change sign in the inverted crystal.", "A powder's d is Kurtz and Perry's root mean square over orientations, which ignores phase matching. The largest d is a size, without its sign.", "Miller's ratio is the powder's d over the cube of the mean linear susceptibility.", "The remaining notes are on the crystal's structure and ground state.", "The gap in r²SCAN+rVV10 is typically 20 to 30% too narrow, by our tests."], "caution": "The crystal's structure or ground state is in some doubt; see the notes after the results.", "structure": {"cell": {"a": 8.323, "b": 7.207, "c": 6.699}, "sites": [["Mg", "2a", 0, 0.1541, 0], ["Mg", "2a", 0, 0.8302, 0.4823], ["Mg", "4b", 0.2429, 0.6712, 0.0006], ["Se", "2a", 0, 0.163, 0.6161], ["Se", "4b", 0.2492, 0.3322, 0.1167], ["S", "2a", 0, 0.8316, 0.1162]], "relaxed_in": "r²SCAN+rVV10", "starting_structure": "a calculated one from the Alexandria database"}, "values": {"powder_d_pm_per_V": 1.15, "largest_d_with_pump_and_harmonic_polarised_alike_pm_per_V": 1.32, "light_polarised_for_that_d": "at θ = 58° from z and φ = 90° from x", "d_pm_per_V": {"d32": 1.24, "d31": 1.22, "d33": -0.62}, "refractive_indices_for_light_polarised": {"along a": 2.024, "along b": 2.025, "along c": 2.05}, "miller_ratio_pm_per_V": 0.038}, "ground_state": {"method": "r²SCAN+rVV10", "program": "dft", "energy_above_hull_meV_per_atom": 29, "magnetic_order": "none"}, "notes_on_the_results": {"notes": ["The structure was relaxed with older ones.", "The remaining notes are on the crystal's structure and ground state.", "Learned potentials relaxed some other structures of this formula and put them higher, and DFT didn't calculate them, so one may still be lower."]}, "run_times": {"this_property": ["r²SCAN DFPT Raman tensors and χ⁽²⁾ with their ground state (16 atoms, 18 k-points, further k-points of its own for the field's response): 4.0 min on 16 vCPUs (Intel Xeon)."]}}